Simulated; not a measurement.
{"formula": "Cu2ZrTeSe2", "space_group": "C2/m", "property": "Seebeck coefficient against doping and temperature", "of": {"carriers": "electrons"}, "method": {"name": "Boltzmann equation at a constant relaxation time, on r²SCAN's bands with spin–orbit coupling", "program": "The DFT code and BoltzTraP2 26.3.1", "known_error": "In our tests on 18 doped crystals with gaps under 1 eV in r²SCAN, it missed 76 measured coefficients by 24 μV/K in the median, and nine in ten by under 100."}, "notes": ["BoltzTraP2 interpolated the bands from 527 k-points that symmetry leaves distinct, and misses further points near the edges by about 1 meV.", "The undoped values hang on the gap, and the coefficient above all on the assumption that electrons and holes have the same relaxation time.", "Each mass is that of one parabolic band with as many electrons and the same conductivity or Seebeck coefficient. Those are of the electrons alone, and count the undoped crystal's own among them.", "The values without an axis are for grains of all orientations side by side. In so low a symmetry the axes are the conductivity's principal ones, which are found anew at each doping and temperature.", "While one sign of carrier conducts, the coefficient depends on how the relaxation time changes with energy, and not on its length. The second set of values has scattering in proportion to the density of states, which in doped crystals missed measurements by more, nearly always falling short, and sometimes had the wrong sign.", "Doping only moves the Fermi level in the static crystal's bands, which is crude at 10²¹ per cm³. Phonon drag and polarons are left out, and whether the crystal can be so doped or so heated isn't calculated.", "The remaining notes are on the crystal's structure and ground state.", "r²SCAN puts Cu's and Ag's filled d levels too high, so such a compound's gap is typically 0.6 to 1.1 eV too narrow, and can close."], "caution": "Some of these results are doubtful; see the notes after them.", "values": {"net_doping_per_cm3": [1e+18, 1e+19, 1e+20, 1e+21], "seebeck_coefficient_microvolt_per_K": {"300 K": [-277, -292, -124, -10], "600 K": [92, -83, -191, -36], "900 K": [75, 37, -172, -66]}, "seebeck_coefficient_with_scattering_by_density_of_states_microvolt_per_K": {"300 K": [-86, -238, -81, -5], "600 K": [190, 85, -129, -8], "900 K": [152, 140, -49, -19]}, "seebeck_coefficient_by_axis_microvolt_per_K": {"best conducting": {"300 K": [-259, -293, -126, -12], "600 K": [104, -71, -197, -35], "900 K": [77, 40, -173, -60]}, "second": {"300 K": [-424, -294, -119, -5], "600 K": [183, -67, -179, -43], "900 K": [169, 142, -201, -79]}, "third": {"300 K": [-180, -286, -115, -7], "600 K": [-215, -176, -171, -41], "900 K": [-169, -192, -114, -97]}}, "conductivity_over_relaxation_time_1e18_per_ohm_m_s": {"300 K": [0.053, 0.39, 3.8, 27], "600 K": [0.8, 0.78, 3.7, 25], "900 K": [2.5, 2.4, 3.8, 22]}, "conductivity_over_relaxation_time_by_axis_1e18_per_ohm_m_s": {"best conducting": {"300 K": [0.11, 0.83, 8.1, 65], "600 K": [1.8, 1.7, 8.0, 59], "900 K": [5.8, 5.5, 8.4, 52]}, "second": {"300 K": [0.026, 0.23, 2.2, 9.3], "600 K": [0.38, 0.33, 1.9, 9.6], "900 K": [1.3, 1.1, 1.7, 9.5]}, "third": {"300 K": [0.019, 0.13, 1.2, 6.2], "600 K": [0.19, 0.27, 1.1, 5.8], "900 K": [0.53, 0.59, 1.1, 5.8]}}, "undoped_seebeck_coefficient_microvolt_per_K": {"300 K": 186, "600 K": 110, "900 K": 79}, "undoped_seebeck_coefficient_with_scattering_by_density_of_states_microvolt_per_K": {"300 K": 303, "600 K": 196, "900 K": 153}, "undoped_seebeck_coefficient_by_axis_microvolt_per_K": {"best conducting": {"300 K": 210, "600 K": 121, "900 K": 81}, "second": {"300 K": 291, "600 K": 195, "900 K": 172}, "third": {"300 K": -248, "600 K": -202, "900 K": -166}}, "undoped_conductivity_over_relaxation_time_1e18_per_ohm_m_s": {"300 K": 0.046, "600 K": 0.82, "900 K": 2.5}, "undoped_conductivity_over_relaxation_time_by_axis_1e18_per_ohm_m_s": {"best conducting": {"300 K": 0.1, "600 K": 1.9, "900 K": 5.8}, "second": {"300 K": 0.023, "600 K": 0.4, "900 K": 1.3}, "third": {"300 K": 0.011, "600 K": 0.18, "900 K": 0.52}}, "undoped_carriers_of_each_sign_per_cm3": {"300 K": 3.4e+17, "600 K": 6.5e+18, "900 K": 2.3e+19}, "fermi_level_above_the_conduction_band_bottom_eV": {"300 K": [-0.08, -0.02, 0.07, 0.31], "600 K": [-0.12, -0.08, 0.04, 0.3], "900 K": [-0.14, -0.12, -0.01, 0.28]}, "conductivity_mass_in_electron_masses": {"300 K": [0.72, 0.72, 0.73, 1.1], "600 K": [0.76, 0.76, 0.78, 1.1], "900 K": [0.85, 0.85, 0.87, 1.3]}, "seebeck_mass_in_electron_masses": {"300 K": [0.98, 0.98, 1.0, 0.35], "600 K": [1.0, 1.0, 1.0, 0.6], "900 K": [0.96, 0.96, 0.95, 0.76]}, "highest_power_factor_over_relaxation_time_1e10_W_per_m_K2_s": {"300 K": 5.9, "600 K": 15, "900 K": 19}, "doping_at_that_power_factor_per_cm3": {"300 K": 2e+20, "600 K": 2e+20, "900 K": 3e+20}, "seebeck_coefficient_at_that_power_factor_microvolt_per_K": {"300 K": -84, "600 K": -145, "900 K": -143}, "with_a_coefficient_of_at_least_100_microvolt_per_K": {"highest_power_factor_over_relaxation_time_1e10_W_per_m_K2_s": {"300 K": 5.9}, "doping_at_that_power_factor_per_cm3": {"300 K": 2e+20}, "seebeck_coefficient_at_that_power_factor_microvolt_per_K": {"300 K": -101}}, "gap_of_these_bands_eV": 0.2}, "structure": {"cell": {"a": 19.928, "b": 3.979, "c": 7.238, "beta": 100.6}, "sites": [["Cu", "4i", 0.0475, 0, 0.1553], ["Cu", "4i", 0.2877, 0, 0.5779], ["Zr", "4i", 0.3598, 0, 0.9583], ["Te", "4i", 0.2505, 0, 0.2188], ["Se", "4i", 0.077, 0, 0.8388], ["Se", "4i", 0.4124, 0, 0.662]], "relaxed_in": "r²SCAN", "starting_structure": "a calculated one from the Open Quantum Materials Database"}, "ground_state": {"method": "r²SCAN", "program": "dft", "energy_above_hull_meV_per_atom": 24, "magnetic_order": "none"}, "notes_on_the_results": {"notes": ["The undoped crystal's own electrons and holes change the coefficient by 10 μV/K or more up to 10¹⁸ per cm³ at 300 K, up to 10¹⁹ at 600 K and up to 10²⁰ at 900 K, and the second set's often at heavier doping and lower temperature too. Those values, of which some even have their sign reversed, hang on the gap, and on giving electrons and holes the same relaxation time. r²SCAN usually makes a gap too narrow. HSE06 gives these bands a gap of 0.57 eV.", "The bands have a gap of 0.20 eV, against a gap of 0.24 eV without spin–orbit coupling.", "Within 0.3 eV of their bottom, the conduction bands have minima at the zone-boundary point k = (0, 0, 0.5) (one valley). Here k is in the reciprocal axes of the conventional cell. Valleys with a barrier of under 15 meV between them count as one.", "The highest power factor is sought among the dopings of 10¹⁷ to 10²¹ per cm³ that give the coefficient the carriers' own sign, and leave the Fermi level within 0.5 eV of the gap. At 300 K its coefficient is under 100 μV/K in size, so the carriers' own conduction of heat would leave a poor thermoelectric."]}, "run_times": {"this_property": ["r²SCAN+SOC single point with band energies, 5 runs (12 atoms, 80 k-points): from 41 s (bands at 48 k-points) to 2.2 min (bands at 187 k-points) on 16 vCPUs (Intel Xeon), summing to 5.9 min.", "BoltzTraP2, band interpolation and Boltzmann transport (12 atoms, 9 bands, 527 irreducible k-points): 18 s on 4 vCPUs (AMD EPYC).", "BoltzTraP2, band interpolation and search for valleys (12 atoms, 9 bands, 527 irreducible k-points): 16 s on 4 vCPUs (AMD EPYC).", "Together these used 96 vCPU-minutes."]}}